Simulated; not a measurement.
{"formula": "Cu(HSeO3)2", "space_group": "P2_1/c", "property": "altermagnetism and spin splitting", "method": {"name": "r²SCAN+U (U = 3 eV on Cu)", "program": "dft", "known_error": "Its classing of a given order agreed with a second analysis for all 137 antiferromagnets in our tests, so it is as sure as the calculated order and structure."}, "notes": ["The remaining notes are on the crystal's structure and ground state.", "In our tests on ten oxides and oxychlorides of divalent Cu, the gap in r²SCAN with a U missed measured ones by 0.4 eV on average, and was from 1.0 too narrow to 0.4 too wide.", "r²SCAN+U can choose the wrong magnetic order, or give one to a crystal that really has none."], "caution": "Some of these results are doubtful; see the notes after them.", "values": {"is_altermagnet": false, "largest_spin_moment_within_a_sphere_μB": 0.72, "best_other_order_less_best_altermagnet_meV_per_magnetic_atom": -0.2}, "structure": {"cell": {"a": 5.816, "b": 7.346, "c": 8.495, "beta": 130.63}, "sites": [["Cu", "2a", 0, 0, 0], ["H", "4e", 0.0714, 0.0958, 0.6666], ["Se", "4e", 0.3621, 0.6668, 0.2852], ["O", "4e", 0.0813, 0.7368, 0.037], ["O", "4e", 0.1652, 0.0167, 0.7909], ["O", "4e", 0.4207, 0.0499, 0.2448]], "relaxed_in": "r²SCAN+U (U = 3 eV on Cu)", "starting_structure": "a calculated one from the Materials Project"}, "ground_state": {"method": "r²SCAN+U", "program": "dft", "energy_above_hull_meV_per_atom": 0, "magnetic_order": "antiferromagnetic"}, "notes_on_the_results": {"notes": ["In the calculated order, spins are parallel out to 5.62 Å, and opposed in all of the Cu–Cu pairs at 5.76 Å and in all at 5.82 Å. The real crystal's pattern can be another.", "It isn't an altermagnet, since a translation takes one spin's atoms to the other's, which makes the two spins' bands the same at every k-point. Of the orders that were searched, the best altermagnet lies within 0.5 meV per Cu of it, which is too close to rank. That compares the best order of each sort on the structure and k-points of the search's rougher runs, and so leaves out what each gains by relaxing."]}}